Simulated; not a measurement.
{"formula": "CsK3Tl2Br6", "space_group": "C2/m", "property": "refractive index and optical absorption", "method": {"name": "r²SCAN+rVV10 by independent particles, moved to HSE06's gap, without excitons, local fields, phonons or spin–orbit coupling", "program": "dft", "known_error": "In our tests on 54 crystals with direct gaps over 1.2 eV, it missed the refractive index measured below the gap by 3% on average, while Abbe numbers were about a quarter too high, and absorption near the edge was often only half the measured."}, "notes": ["If p, d or f levels of Tl form a band edge, spin–orbit coupling mixes them, which can shrink the spread between polarisations.", "The onsets share the error of HSE06's gap. In our tests on ten halides of Tl or Pb, HSE06 without spin–orbit coupling missed the measured gap by 0.3 eV on average, either way.", "In our tests on five halides of Tl or Pb, HSE06's gap with the coupling was 0.4 to 1.0 eV narrower than the measured one.", "Coordinates of k are in the reciprocal axes of the conventional cell.", "The remaining notes are on the crystal's structure and ground state.", "Without spin–orbit coupling, the gap in r²SCAN+rVV10 of a halide of Tl or Pb is typically about 10% too narrow.", "With spin–orbit coupling a gap in r²SCAN+rVV10 is usually too narrow, so it needn't be nearer the real one than the gap without."], "caution": "Some of these results are doubtful; see the notes after them.", "values": {"refractive_index_at_long_wavelengths": 1.8, "electronic_permittivity": 3.23, "refractive_index_at_589_nm": 1.84, "refractive_index_at_589_nm_by_polarisation": {"at 48° from c": 1.84, "along b": 1.84, "at 34° from a": 1.86}, "birefringence_at_long_wavelengths": 0.015, "birefringence_at_589_nm": 0.017, "abbe_number": 24, "onset_of_direct_absorption_at_1_per_μm_eV": 4.6, "onset_above_band_gap_eV": 0.06, "onset_of_direct_absorption_at_10_per_μm_eV": 5.02, "direct_absorption_at_589_nm_per_μm": 0, "efficiency_of_an_ideal_solar_cell_0.5_μm_thick_by_direct_absorption_percent": 0.0}, "structure": {"cell": {"a": 20.681, "b": 4.686, "c": 9.525, "beta": 104.53}, "sites": [["Cs", "2a", 0, 0, 0], ["K", "2c", 0, 0, 0.5], ["K", "4i", 0.3342, 0, 0.171], ["Tl", "4i", 0.3315, 0, 0.6655], ["Br", "4i", 0.1665, 0, 0.5836], ["Br", "4i", 0.1743, 0, 0.0819], ["Br", "4i", 0.4987, 0, 0.2712]], "relaxed_in": "r²SCAN+rVV10", "starting_structure": "a calculated one from the Alexandria database"}, "ground_state": {"method": "r²SCAN+rVV10", "program": "dft", "energy_above_hull_meV_per_atom": 28, "magnetic_order": "none"}, "notes_on_the_results": {"notes": ["Every transition is moved up by 0.51 eV, which makes the least direct gap 4.54 eV, as in HSE06. That is also its band gap.", "The transition across r²SCAN+rVV10's least direct gap, at the zone-boundary point k = (1, 0, −0.5), is allowed: its Kane energy 2|p|²/m is 1.67 eV, as a mean over polarisations.", "Some polarisation reaches 1 per μm at 4.55 eV, and at 4.96 eV all of them do, a spread of 0.41 eV. The first polarisation lies at 28° from c and the last along b, 90° apart.", "Up to 12 eV, the mean ε₂, smoothed by 0.1 eV, has peaks of 6.1 at 6.0 eV and 3.7 at 9.0 eV.", "Spin–orbit coupling, which is left out, narrows the least direct gap by 0.27 eV, and may move the onsets by as much."]}, "run_times": {"this_property": ["HSE06 single point with band energies (12 atoms, 15 k-points, bands at 6 k-points): 25 s on 16 vCPUs (Intel Xeon).", "r²SCAN+rVV10 single point with independent-particle optics (12 atoms, 36 k-points, 128 bands, k·p interpolation between the k-points): 1.7 min on 4 vCPUs (Intel Xeon).", "r²SCAN+rVV10 single point with independent-particle optics (12 atoms, 36 k-points, 1 k-point for the optics, 35 empty bands): 61 s on 4 vCPUs (Intel Xeon).", "Together these used 17 vCPU-minutes."]}}